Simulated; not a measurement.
{"formula": "Sc2PtAg", "space_group": "P4/mmm", "property": "Bader charges", "method": {"name": "r²SCAN, with Bader's analysis of the density", "program": "our DFT code", "known_error": "In our tests on over 100 crystals, our DFT code's and VASP's mean charges of an element differed by 0.01 e in the median, and by about 0.3 e at most, in perchlorates, where our DFT code's match a calculation with all the electrons."}, "notes": ["A Bader charge is not an oxidation state: in a salt it's usually smaller, and in an alloy it also counts how the atoms share the space.", "Our own script averages the atoms' charges, and gives any maximum of the density on a bond between two like atoms of a non-metal or metalloid to those atoms.", "Electrons between the atoms, as in an electride, count as an atom's unless the density has a maximum there.", "The values leave out spin–orbit coupling."], "caution": "The crystal's structure or ground state is in some doubt; see the notes after the results.", "structure": {"cell": {"a": 3.337, "c": 6.749}, "sites": [["Sc", "2g", 0, 0, 0.2351], ["Pt", "1c", 0.5, 0.5, 0], ["Ag", "1d", 0.5, 0.5, 0.5]], "relaxed_in": "r²SCAN", "starting_structure": "a calculated one from the Alexandria database"}, "values": {"mean_charges_e": {"Sc": 1.62, "Pt": -1.92, "Ag": -1.32}, "mean_basin_volumes_Å3": {"Sc": 11.0, "Pt": 27.1, "Ag": 26.0}}, "ground_state": {"method": "r²SCAN", "program": "our DFT code", "energy_above_hull_meV_per_atom": 28, "magnetic_order": "none"}, "notes_on_the_results": {"notes": ["The remaining notes are on the crystal's structure and ground state.", "Another structure of this formula, one from the Materials Project in space group Fm-3m, lies 12 meV per atom below the crystal."]}, "run_times": {"this_property": ["Our DFT code, r²SCAN single point with Bader charges (4 atoms, 2,744 k-points): 23 s on 4 vCPUs (AMD EPYC)."]}}